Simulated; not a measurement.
{"formula": "Ag2CuAsS4", "space_group": "I-4", "property": "Seebeck coefficient against doping and temperature", "of": {"carriers": "electrons"}, "method": {"name": "Boltzmann equation at a constant relaxation time, on HSE06's bands with spin–orbit coupling, as our own script fitted them to its levels and r²SCAN's", "program": "The DFT code and BoltzTraP2 26.3.1", "known_error": "In our tests on 16 doped crystals with gaps under 1 eV in r²SCAN, it missed 66 measured coefficients by 20 μV/K in the median, and nine in ten by under 70."}, "notes": ["BoltzTraP2 interpolated the bands from 313 k-points that symmetry leaves distinct, and misses further points near the edges by about 3 meV.", "Each mass is that of one parabolic band with as many electrons and the same conductivity or Seebeck coefficient.", "The values without an axis are for grains of all orientations side by side.", "While one sign of carrier conducts, the coefficient depends on how the relaxation time changes with energy, and not on its length. The second set of values has scattering in proportion to the density of states, which in doped crystals missed measurements by more, nearly always falling short, and sometimes had the wrong sign.", "Doping only moves the Fermi level in the static crystal's bands, which is crude at 10²¹ per cm³. Phonon drag and polarons are left out, and whether the crystal can be so doped or so heated isn't calculated.", "The remaining notes are on the crystal's structure and ground state.", "r²SCAN puts Cu's and Ag's filled d levels too high, so such a compound's gap is typically 0.6 to 1.1 eV too narrow, and can close."], "values": {"net_doping_per_cm3": [1e+18, 1e+19, 1e+20, 1e+21], "seebeck_coefficient_microvolt_per_K": {"300 K": [-281, -114, -62, -38], "600 K": [-394, -214, -124, -72], "900 K": [-508, -321, -186, -99]}, "seebeck_coefficient_with_scattering_by_density_of_states_microvolt_per_K": {"300 K": [-227, -68, 51, -7], "600 K": [-316, -132, 12, 26], "900 K": [-393, -200, -36, 44]}, "seebeck_coefficient_by_axis_microvolt_per_K": {"a": {"300 K": [-281, -114, -69, -43], "600 K": [-398, -220, -137, -79], "900 K": [-521, -334, -202, -106]}, "c": {"300 K": [-280, -114, -47, -15], "600 K": [-386, -204, -94, -42], "900 K": [-482, -292, -148, -69]}}, "conductivity_over_relaxation_time_1e18_per_ohm_m_s": {"300 K": [0.14, 1.2, 7.5, 30], "600 K": [0.11, 1.0, 6.4, 29], "900 K": [0.073, 0.7, 5.1, 26]}, "conductivity_over_relaxation_time_by_axis_1e18_per_ohm_m_s": {"a": {"300 K": [0.13, 1.2, 7.5, 37], "600 K": [0.11, 1.0, 6.6, 35], "900 K": [0.074, 0.71, 5.4, 32]}, "c": {"300 K": [0.15, 1.3, 7.5, 16], "600 K": [0.12, 1.1, 6.0, 16], "900 K": [0.071, 0.67, 4.4, 15]}}, "undoped_seebeck_coefficient_microvolt_per_K": {"900 K": -373}, "undoped_seebeck_coefficient_with_scattering_by_density_of_states_microvolt_per_K": {"900 K": -713}, "undoped_seebeck_coefficient_by_axis_microvolt_per_K": {"a": {"900 K": -378}, "c": {"900 K": -364}}, "undoped_conductivity_over_relaxation_time_1e18_per_ohm_m_s": {"900 K": 0.002}, "undoped_conductivity_over_relaxation_time_by_axis_1e18_per_ohm_m_s": {"a": {"900 K": 0.002}, "c": {"900 K": 0.0019}}, "undoped_carriers_of_each_sign_per_cm3": {"900 K": 2e+16}, "fermi_level_above_the_conduction_band_bottom_eV": {"300 K": [-0.02, 0.08, 0.27, 0.45], "600 K": [-0.1, 0.03, 0.22, 0.44], "900 K": [-0.24, -0.06, 0.15, 0.41]}, "conductivity_mass_in_electron_masses": {"300 K": [0.21, 0.23, 0.37, 0.93], "600 K": [0.25, 0.28, 0.44, 0.98], "900 K": [0.38, 0.41, 0.56, 1.1]}, "seebeck_mass_in_electron_masses": {"300 K": [0.19, 0.2, 0.45, 1.3], "600 K": [0.23, 0.25, 0.51, 1.2], "900 K": [0.37, 0.4, 0.61, 1.2]}, "highest_power_factor_over_relaxation_time_1e10_W_per_m_K2_s": {"300 K": 5.5, "600 K": 16, "900 K": 27}, "doping_at_that_power_factor_per_cm3": {"300 K": 4e+20, "600 K": 6e+20, "900 K": 7e+20}, "seebeck_coefficient_at_that_power_factor_microvolt_per_K": {"300 K": -56, "600 K": -91, "900 K": -117}, "with_a_coefficient_of_at_least_100_microvolt_per_K": {"highest_power_factor_over_relaxation_time_1e10_W_per_m_K2_s": {"300 K": 1.6, "600 K": 16}, "doping_at_that_power_factor_per_cm3": {"300 K": 7e+18, "600 K": 4e+20}, "seebeck_coefficient_at_that_power_factor_microvolt_per_K": {"300 K": -132, "600 K": -100}}, "gap_of_these_bands_eV": 1.34}, "structure": {"cell": {"a": 5.696, "c": 10.343}, "sites": [["Ag", "2a", 0, 0, 0], ["Ag", "2c", 0, 0.5, 0.25], ["Cu", "2b", 0, 0, 0.5], ["As", "2d", 0, 0.5, 0.75], ["S", "8g", 0.2045, 0.7426, 0.6251]], "relaxed_in": "r²SCAN", "starting_structure": "a calculated one from the Alexandria database"}, "ground_state": {"method": "r²SCAN", "program": "dft", "energy_above_hull_meV_per_atom": 13, "magnetic_order": "none"}, "notes_on_the_results": {"notes": ["The bands are r²SCAN's, corrected by a fit to HSE06's own levels at 40 k-points. Near the edges the fit misses a point that is left out of it by about 7 meV, on average.", "The bands have a gap of 1.34 eV, against a gap of 0.56 eV in r²SCAN with spin–orbit coupling.", "Within 0.3 eV of their bottom, the conduction bands have minima at Γ (one valley) and at the zone-boundary point k = (0.5, 0.5, 0) (2 valleys, 0.27 eV higher). Here k is in the reciprocal axes of the conventional cell. Valleys with a barrier of under 15 meV between them count as one.", "The undoped values hang on the gap, and the coefficient above all on the assumption that electrons and holes have the same relaxation time. At 900 K they hold only for a perfect crystal, since a real one's defects can outnumber so few carriers. At 300 and 600 K the gap is too wide for the sums to give them.", "The highest power factor is sought among the dopings of 10¹⁷ to 10²¹ per cm³ that give the coefficient the carriers' own sign, and leave the Fermi level within 0.5 eV of the gap. At 300 and 600 K its coefficient is under 100 μV/K in size, so the carriers' own conduction of heat would leave a poor thermoelectric."]}, "run_times": {"this_property": ["r²SCAN+SOC single point with band energies, 7 runs (8 atoms, 5×5×5 k-mesh): from 6 s (bands at 3 k-points) to 35 s (bands at 143 k-points) on 16 vCPUs, summing to 2.0 min.", "Gaussian-process model of a hybrid's correction to the bands, 3 runs: 2 to 3 s each on 4 vCPUs (Intel Xeon), summing to 8 s.", "HSE06+SOC single point with band energies, 2 runs (8 atoms, 3×3×3 k-mesh, light settings): 79 s (bands at 15 k-points) and 2.3 min (bands at 19 k-points) on 16 vCPUs (AMD EPYC).", "BoltzTraP2, band interpolation and Boltzmann transport (8 atoms, 10 bands, 313 irreducible k-points): 36 s on 4 vCPUs (Intel Xeon).", "BoltzTraP2, band interpolation and search for valleys (8 atoms, 10 bands, 313 irreducible k-points): 32 s on 4 vCPUs (Intel Xeon).", "Together these used 95 vCPU-minutes."]}}